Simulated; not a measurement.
{"formula": "GdUH2I4", "space_group": "P-6m2", "property": "refractive index and optical absorption", "method": {"name": "r²SCAN+rVV10 by independent particles, moved to HSE06's gap, without excitons, local fields, phonons or spin–orbit coupling", "program": "dft", "known_error": "We have no test on magnets, and in our tests on 54 other crystals with direct gaps over 1.2 eV, it missed the refractive index measured below the gap by 3% on average."}, "notes": ["Spin–orbit coupling, which is left out, splits a partly filled f shell, and may change the gap and this spectrum markedly.", "The onsets share the error of HSE06's gap. We have no test on such magnets, and in our tests on four magnetic dioxides of actinides HSE06 missed the measured gap by 0.3 eV on average.", "The remaining notes are on the crystal's structure and ground state.", "A partly filled 5f shell has several states in r²SCAN, and a calculation can end in one that is up to 0.1 eV per atom above the lowest, with another gap and another ranking of the magnetic orders.", "The ground state's moments on uranium are the spins alone, without the orbital moments that spin–orbit coupling brings. The real moments on uranium, and their order, may be quite different, or they may vanish.", "r²SCAN puts the filled 5f levels of uranium too high and the empty ones too low, so the real gap may be much wider than r²SCAN's, as it was by 1.5 to 2 eV in our tests of three dioxides.", "The ground state's two gaps alone don't show whether spin–orbit coupling has inverted the bands.", "With spin–orbit coupling a gap in r²SCAN+rVV10 is usually too narrow, unless the bands are inverted, so it needn't be nearer the real one than the gap without.", "r²SCAN+rVV10 can choose the wrong magnetic order, or give one to a crystal that really has none."], "caution": "Some of these results are doubtful; see the notes after them.", "values": {"refractive_index_at_long_wavelengths": 2.32, "electronic_permittivity": 5.4, "refractive_index_at_589_nm": 2.73, "refractive_index_at_589_nm_by_polarisation": {"across c": 2.92, "along c": 2.34}, "birefringence_at_long_wavelengths": 0.109, "birefringence_at_589_nm": 0.676, "abbe_number": null, "onset_of_direct_absorption_at_1_per_μm_eV": 1.9, "onset_above_band_gap_eV": 0.33, "onset_of_direct_absorption_at_10_per_μm_eV": 2.12, "direct_absorption_at_589_nm_per_μm": 8.7, "efficiency_of_an_ideal_solar_cell_0.5_μm_thick_by_direct_absorption_percent": 20.7}, "structure": {"cell": {"a": 4.056, "c": 15.498}, "sites": [["Gd", "1a", 0, 0, 0], ["U", "1b", 0, 0, 0.5], ["H", "1c", "1/3", "2/3", 0], ["H", "1f", "2/3", "1/3", 0.5], ["I", "2h", "1/3", "2/3", 0.3585], ["I", "2i", "2/3", "1/3", 0.1363]], "relaxed_in": "r²SCAN+rVV10", "starting_structure": "a calculated one from the Open Quantum Materials Database"}, "ground_state": {"method": "r²SCAN+rVV10", "program": "dft", "energy_above_hull_meV_per_atom": 1, "magnetic_order": "ferrimagnetic", "kind_of_order_is_decided_in_this_method": false}, "notes_on_the_results": {"notes": ["Every transition is moved up by 1.18 eV, which makes the least direct gap 1.66 eV, as in HSE06. The band gap in HSE06 is 1.57 eV, and without phonons nothing is absorbed between the two.", "The transition across r²SCAN+rVV10's least direct gap is forbidden or nearly so: its Kane energy 2|p|²/m is under 0.01 eV. The first transition at that point whose mean Kane energy is 1 eV or more lies 2.93 eV higher.", "Some polarisation reaches 1 per μm at 1.87 eV, and at 2.26 eV all of them do, a spread of 0.39 eV. By axis, it is first reached at 1.89 eV across c and 2.26 eV along c.", "Up to 9 eV, the mean ε₂, smoothed by 0.1 eV, has peaks of 2.0 at 2.2 eV and 9.2 at 7.7 eV.", "Light of 589 nm lies above the direct gap, so the index there is the real part of a complex one, which we haven't tested and which can change fast with the wavelength. The mean index doesn't rise from 656 nm to 486, where it is 2.61 and 2.31, so it has no Abbe number.", "Sunlight (AM1.5G) offers 26.6 mA/cm² above the band gap of 1.57 eV, of which a film 500 nm thick on a mirror, with no reflection at its front, absorbs 17.8 by direct transitions. With only the radiative loss of a perfect absorber with that gap, a film's efficiency would be 20.7%. That is as uncertain as the absorption near the edge.", "The shift exceeds the gap that it corrects, so the strength of the absorption near the edge is uncertain. Where that absorption is strong, the index is uncertain too, even at long wavelengths. In a magnet one shift for all transitions is crude, and those within an ion's own shell, which colour many such crystals, are missing. Its magnetic order, with its orbitals, has less symmetry than the given structure, and so adds to any difference between polarisations. Domains, or warmth, would average that part out. Local fields would lower the index and the absorption most for light polarised perpendicular to its layers. In our tests on four layered semiconductors, that index less the one within the layers was 0.2 to 0.6 too high, so a large birefringence may be half the real one, and a small one many times too small or of the wrong sign. With uranium, spin–orbit coupling could lower the edge by anything from almost nothing to about 1.2 eV, and no value from this spectrum is corrected for that. If p, d or f levels of uranium and I form a band edge, spin–orbit coupling mixes them, which can brighten a weak or forbidden transition, though not one that parity forbids, and can shrink the spread between polarisations. r²SCAN+rVV10 misplaces the f levels of Gd and uranium, so the transitions from or to them are unreliable.", "The order of its spins splits polarisations that the given structure makes alike, so the spread of the onsets is unsure, and the birefringence may owe something to that order.", "The remaining notes are on the crystal's structure and ground state.", "The magnetic order is undecided, since the lowest states are too close to rank with confidence.", "In its magnetic order, a distortion shifts atoms by up to 0.02 Å, which is averaged out in the structure that is given."]}, "run_times": {"this_property": ["HSE06 single point with band energies, 2 runs (16 atoms, 15 k-points, bands at 7 k-points, spin-polarised): 5.0 to 23 min each on 16 vCPUs.", "PBEsol+U single point, with its SCF unconverged (16 atoms, 15 k-points, spin-polarised): 5.0 min on 4 vCPUs (Intel Xeon).", "PBEsol+U single point, 2 runs (16 atoms, 15 k-points, spin-polarised): 1.7 to 17 min each on 4 vCPUs (Intel Xeon).", "PBEsol+U single point (16 atoms, 15 k-points, spin-polarised): 4.2 min on 16 vCPUs (Intel Xeon).", "PBEsol+U search for the lowest filling of the orbitals (16 atoms, 15 k-points, spin-polarised, light settings): 5.9 min on 4 vCPUs (Intel Xeon).", "r²SCAN+rVV10 single point with independent-particle optics, 2 runs (16 atoms, 200 k-points, spin-polarised): 23 min (1 k-point for the optics, 69 empty bands) and 32 min (127 empty bands, k·p interpolation between the k-points) on 32 vCPUs (Intel Xeon).", "r²SCAN+rVV10 single point with independent-particle optics, with its SCF unconverged (16 atoms, 200 k-points, 1 k-point for the optics, 69 empty bands, spin-polarised): 12 min on 16 vCPUs (Intel Xeon).", "Together these used 43 vCPU-hours."]}}